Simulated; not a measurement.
{"formula": "AlCr4S8", "space_group": "F-43m", "property": "orbital make-up of the electronic states", "method": {"name": "r²SCAN, with Löwdin's projections of the states", "program": "our DFT code", "known_error": "In our tests on 61 crystals, our DFT code and VASP agreed within 0.05 eV on a centre and 1 point on a share nine times in ten, but another choice of orbitals often changes a share by 10 to 60% of itself, and typically moves a centre by 0.1 eV, or by 0.3 for an early metal's d and 0.7 for a metal's p."}, "notes": ["Our DFT code projects the states on free atoms' orbitals, made orthogonal by Löwdin's method, and our own script averages over energy, so counts and shares are approximate.", "A shell's centre is the mean energy of the middle 80% of its filled states, over all its element's atoms, and its marks are the means around their 10% and 90% points. Its count includes its share of the bonds, so a formally empty shell has one too.", "Energies are from the Fermi level, and states are counted down to −17 eV. A shell may have gaps between its marks, so its centre is a mean and needn't be a level. Weight in a distant band can pull a mark far out, and the centre too.", "Densities of states are of both spins, and are converged to about 5%, except beside narrow peaks and in dips. Those at the Fermi level are averaged over about 0.1 eV, so beside a steep edge they take in its tail.", "The rest of the states lies in shells that aren't named, such as most elements' outer s, or in no orbital, as between the atoms. Most metals' empty p shells aren't projected on, so their neighbours' counts and shares take in part of that weight.", "The remaining notes are on the crystal's structure and ground state.", "Without a U, r²SCAN can turn an insulating sulfide or selenide with moments into a metal, as r²SCAN did GaV₄S₈ in our tests, though most such metals had no gap in HSE06 either.", "r²SCAN can give a metal moments that are too large, or that the real one lacks, and can choose the wrong order."], "values": {"filled_shells": {"Al 3p": {"electrons_per_atom": 1.5, "centre_eV": null, "lower_mark_eV": null, "upper_mark_eV": -2.3}, "Cr 3d": {"electrons_per_atom": 4.7, "centre_eV": -2.25, "lower_mark_eV": -5.5, "upper_mark_eV": -0.7}, "S 3p": {"electrons_per_atom": 4.6, "centre_eV": -3.05, "lower_mark_eV": -5.1, "upper_mark_eV": -1.0}}, "states_at_the_fermi_level_per_eV_per_atom": 0.7, "mean_states_per_eV_per_atom_in_ranges_from_the_fermi_level": {"−1.5 to 0 eV": 0.69, "−0.3 to 0 eV": 0.38, "0 to 0.3 eV": 0.25, "0 to 1.5 eV": 0.066}, "shares_at_the_fermi_level_percent": {"S 3p": 57, "Cr 3d": 39, "the rest": 4}, "states_at_the_fermi_level_per_eV_per_atom_of_its_element": {"Al 3p": 0.006, "Cr 3d": 0.88, "S 3p": 0.65}}, "structure": {"cell": {"a": 9.875}, "sites": [["Al", "4a", 0, 0, 0], ["Cr", "16e", 0.3823, 0.3823, 0.3823], ["S", "16e", 0.1329, 0.1329, 0.1329], ["S", "16e", 0.6188, 0.6188, 0.6188]], "relaxed_in": "r²SCAN", "starting_structure": "a calculated one from the Alexandria database"}, "ground_state": {"method": "r²SCAN", "program": "our DFT code", "energy_above_hull_meV_per_atom": 21, "magnetic_order": "ferromagnetic"}, "notes_on_the_results": {"notes": ["Part of Al 3p lies far down, among the s bands, which pull its lower mark down to −13.4 eV, and can pull its centre too, which comes out at −7.45 eV, so neither is given as a value.", "Within 1.5 eV of the Fermi level the density of states, per eV and atom and averaged over about 0.1 eV, is highest (1.51) at −0.90 eV. It stays above half of that from −1.08 to −0.63 eV. Unaveraged, it is under 0.002, as in a gap or a very light band, from about +0.12 to +1.22 eV.", "The remaining notes are on the crystal's structure and ground state.", "The ground state's Fermi level lies less than 0.1 eV below a gap of about 1.1 eV, with 1 hole between them for every 13 atoms."]}, "run_times": {"this_property": ["Our DFT code, r²SCAN single point with density of states (13 atoms, 6×6×6 k-mesh, 12×12×12 k-mesh for the density of states, spin-polarised): 47 s on 16 vCPUs (AMD EPYC)."]}}